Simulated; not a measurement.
{"formula": "CaV2O6", "space_group": "C2/m", "property": "the band gap in LAK, TASK, mTASK or HLE17, semilocal stand-ins for a hybrid", "method": {"name": "a meta-GGA made for gaps, starting from the crystal as relaxed in r²SCAN", "program": "VASP 6.6.1", "settings": {"functional": "HLE17"}, "run_in": "HLE17", "in_general": "Each meta-GGA is self-consistent on the ground state's structure and magnetic order, without spin–orbit coupling. In our tests against measured gaps, mean errors for s–p semiconductors and wide-gap insulators were: TASK +0.1 and −0.5 eV, mTASK +0.4 and +0.5, LAK −0.2 and −2.4, HLE17 −0.3 and −1.7, and r²SCAN −0.6 and −2.5. All were low for oxides with empty d shells, and TASK averaged −0.7 in oxides and fluorides. VASP gives the levels, and our own scripts find the band edges. Any check in GPAW calls Libxc through a wrapper of our own for LAK and HLE17, and makes some of its PAW files afresh.", "caveats": ["HLE17's authors scaled its exchange and correlation empirically, partly to match semiconductors' measured band gaps, and this crystal may have been among those used."]}, "values": {"band_gap_in_HLE17_in_eV": 2.83, "excess_of_the_least_direct_gap_over_the_band_gap_in_HLE17_in_eV": 0.05}, "structure": {"cell": {"a": 10.114, "b": 3.636, "c": 7.131, "beta": 103.5}, "sites": [["Ca", "2a", 0, 0, 0], ["V", "4i", 0.2362, 0, 0.6712], ["O", "4i", 0.0902, 0, 0.7284], ["O", "4i", 0.246, 0, 0.3964], ["O", "4i", 0.3601, 0, 0.874]], "relaxed_in": "r²SCAN", "starting_structure": "a calculated one from the Materials Project"}, "notes_on_the_results": {"notes": ["Band gap in HLE17, by VASP, on the structure that r²SCAN gave: 2.83 eV, indirect, from the zone-boundary point k = (1, 0, 0) to a point near k = (0.58, 0.43, −0.11). The least direct gap is 2.87 eV, at the zone-boundary point k = (1, 0, 0). Here k is in the reciprocal axes of the conventional cell.", "Band gap in r²SCAN itself, by our DFT code in the ground state: 3.20 eV, indirect, from the zone-boundary point k = (1, 0, 0) to the zone-boundary point k = (0.5, 0.5, 0)."]}, "run_times": {"this_calculation": ["VASP, HLE17 ground state and band-edge search (9 atoms, 100 k-points): 2.4 min on 16 vCPUs (Intel Xeon)."]}}